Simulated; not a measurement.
{"formula": "La5NiPb3", "space_group": "P6_3/mcm", "property": "surface energy and work function", "of": {"face": "(0 0 0 1)", "terminations": ["La (out of La2Ni), with La3Pb3 at 1.81 Å beneath it as cut", "LaNi (out of La2Ni), with La3Pb3 at 1.81 Å beneath it as cut"]}, "method": {"name": "r²SCAN on a slab", "program": "dft", "known_error": "In our r²SCAN tests on four faces of Fe and Ni, work functions were 0.25 to 1.0 eV too low, and Fe's mean surface energy matched measurement; other magnets' are untested."}, "notes": ["The slab was started in the crystal's magnetic order, and no other was tried at the face.", "The surface stress is rough: in our test on one face of a metal, it went from 0.8 to 1.9 N/m with the mesh and the thickness.", "The cut shares one plane's atoms unevenly between the two sides, and a face that ends in a whole plane can have very different values.", "The cut breaks 15.0 La–Pb (3.45 to 3.96 Å), 10.0 La–La (3.63 to 4.17 Å) and 3.8 La–Ni (2.91 Å) bonds per nm², for the two new faces together.", "The slab's two sides differ, so its energy and stress are their means, and any pair of numbers is in the order of the terminations.", "The slab is bare and stoichiometric. A learned potential (PET-OMat) chose its cut and starting positions, from which r²SCAN relaxed it, with its middle held. A reconstruction may have been missed, and no other thickness was tried.", "The values leave out spin–orbit coupling."], "caution": "Some of these results are doubtful; see the notes after them.", "structure": {"cell": {"a": 9.609, "c": 7.253}, "sites": [["La", "4d", "1/3", "2/3", 0], ["La", "6g", 0.2369, 0, 0.25], ["Ni", "2b", 0, 0, 0], ["Pb", "6g", 0.5981, 0, 0.25]], "relaxed_in": "r²SCAN", "starting_structure": "a calculated one from the Materials Project", "slab": {"atoms": 36, "thickness_A": 14.5, "surface_cell": {"a": 9.61, "b": 9.61, "gamma": 120.0}}}, "values": {"mean_surface_energy_J_per_m2": 0.8, "work_function_eV": [2.5, 2.8], "mean_tensile_surface_stress_averaged_over_directions_N_per_m": 0.2, "outer_atoms_move_out_from_slab_middle_A": [{"La": -0.23}, {"La": -0.18, "Ni": -0.72}]}, "ground_state": {"method": "r²SCAN", "program": "dft", "energy_above_hull_meV_per_atom": 42, "magnetic_order": "ferromagnetic", "kind_of_order_is_decided_in_this_method": false}, "notes_on_the_results": {"notes": ["Another cut of this face gives 0.82 J/m², as the mean of its two sides.", "Another cut of this face, which the learned potential puts about as low or lower, wasn't calculated to the end or failed a check.", "The remaining notes are on the crystal's structure and ground state.", "The magnetic order is undecided, since the lowest states are too close to rank with confidence. DFT often gives a metal weak moments that the real one lacks, so this one's may not be real."]}, "run_times": {"this_property": ["The learned potential PET-OMat, first guess at the structure, which DFT may not use (18 atoms): 9 s on 4 vCPUs (Intel Xeon).", "The learned potential PET-OMat, screening and relaxations of candidate slabs, 3 runs (at most 96 atoms): from 1.9 min (1 face) to 7.0 min (12 faces) on 16 vCPUs (AMD EPYC), summing to 11 min.", "r²SCAN relaxation in a fixed cell, 4 runs (spin-polarised, cell with vacuum): from 1.8 min (36 atoms, 20 k-points, 6 steps) to 13 min (72 atoms, 9 k-points, 11 steps) on 16 vCPUs, summing to 22 min.", "r²SCAN relaxation in a fixed cell (72 atoms, 12 k-points, spin-polarised, cell with vacuum, 11 steps): 10 min on 32 vCPUs (AMD EPYC).", "r²SCAN single point, 9 runs (spin-polarised): from 1.8 min (18 atoms, 324 k-points) to 19 min (72 atoms, 24 k-points, cell with vacuum) on 16 vCPUs, summing to 58 min.", "Together these used 30 vCPU-hours.", "These runs were for 5 cuts of its faces together."]}}